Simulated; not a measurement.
{"material": "amorphous In₈₅Sn₈Al₇ oxide", "nominal_atomic_percent": {"Al": 2.76, "In": 33.46, "O": 60.63, "Sn": 3.15}, "how_its_cells_were_made": "The learned potential PET-MAD-S 1.6 cooled 6 melts of about 100 atoms (starting temperature 3200 to 3700 K) at 71 to 740 K/ps, with its pressure corrected to DFT's, to 45% of their starting temperature, and then to 300 K in a few ps. VASP, in r²SCAN+rVV10 without spin, then relaxed each glass's atoms and volume at 0 K. Springs kept the hot anions from pairing. So fast a quench leaves more disorder than a real glass has, and the composition may really crystallise or unmix.", "cell": "Number 4 of 6. One cell's values scatter about the glass's.", "atoms_in_the_cell": {"Al": 2, "In": 34, "O": 60, "Sn": 3}, "structure": {"method": "A learned potential's quench, last relaxed in r²SCAN+rVV10 by our DFT code.", "cubic_cell_side_angstrom": 10.936, "positions_angstrom": {"Al": [[4.37, 7.09, 9.79], [10.36, 1.48, 6.61]], "In": [[9.63, 5.14, 10.7], [4.09, 9.28, 1.82], [3.18, 4.04, 5.09], [10.73, 3.76, 3.96], [10.29, 9.66, 10.37], [3.04, 4.24, 8.42], [1.67, 9.97, 4.99], [2.75, 9.59, 9.5], [3.55, 6.92, 6.58], [5.1, 9.5, 7.11], [6.53, 8.2, 4.06], [0.55, 7.31, 7.82], [2.7, 1.37, 6.94], [6.52, 9.81, 9.84], [8.13, 7.08, 8.55], [6.12, 4.25, 10.16], [1.25, 6.7, 4.29], [3.81, 1.36, 10.24], [7.02, 10.85, 2.06], [6.31, 5.0, 5.78], [8.45, 9.87, 6.99], [9.1, 7.01, 5.39], [1.81, 3.88, 1.25], [5.04, 2.95, 2.08], [7.35, 7.43, 0.77], [0.54, 1.74, 9.66], [1.7, 0.63, 2.02], [8.52, 1.68, 9.5], [7.61, 4.93, 2.64], [8.02, 1.8, 4.57], [9.79, 4.41, 7.16], [4.16, 6.08, 2.79], [9.85, 9.24, 2.86], [9.59, 1.73, 1.55]], "O": [[8.78, 0.48, 3.1], [7.66, 5.7, 10.04], [9.74, 3.02, 10.74], [8.15, 0.7, 0.39], [8.77, 3.31, 3.09], [5.59, 9.94, 3.48], [9.96, 0.17, 8.87], [6.1, 1.57, 3.29], [6.85, 2.97, 5.88], [1.58, 8.08, 5.96], [8.81, 6.1, 1.49], [2.17, 0.65, 8.88], [10.13, 5.81, 8.73], [0.55, 5.5, 0.58], [5.5, 7.53, 2.27], [3.93, 8.05, 8.32], [3.12, 2.28, 1.73], [4.5, 4.92, 6.7], [8.02, 5.68, 6.87], [2.12, 6.03, 7.86], [1.58, 4.63, 3.52], [7.91, 8.86, 2.23], [10.63, 5.49, 5.54], [7.33, 6.13, 4.3], [0.45, 2.5, 2.33], [3.12, 10.64, 3.33], [4.34, 2.32, 8.16], [0.06, 8.51, 1.08], [2.48, 7.81, 2.65], [6.94, 8.76, 7.91], [6.08, 4.67, 1.34], [5.25, 7.89, 5.73], [0.16, 0.53, 0.47], [3.04, 5.55, 1.18], [5.62, 10.24, 0.72], [3.63, 2.03, 5.08], [10.39, 7.5, 3.8], [9.62, 8.09, 7.27], [8.87, 0.7, 6.18], [8.21, 8.89, 5.07], [3.19, 7.92, 10.88], [5.4, 2.42, 0.04], [4.47, 5.36, 9.53], [7.21, 3.15, 8.69], [9.88, 2.85, 5.54], [0.91, 8.65, 9.35], [3.2, 6.16, 4.69], [4.96, 4.35, 3.78], [8.45, 8.61, 10.19], [5.89, 7.75, 10.28], [4.64, 10.52, 9.0], [2.14, 3.11, 10.11], [0.47, 10.46, 3.4], [10.28, 2.57, 8.06], [5.97, 0.35, 6.08], [0.86, 0.6, 6.21], [2.0, 3.38, 6.78], [7.18, 0.43, 8.46], [3.47, 10.44, 6.05], [2.91, 10.64, 0.48]], "Sn": [[4.66, 0.47, 4.47], [1.59, 7.17, 0.94], [6.17, 1.88, 7.45]]}}, "density": {"method": "The volume that VASP's r²SCAN+rVV10 gave after the learned potential's quench.", "known_error": "It was 4% from the measured density (root mean square) in 45 oxide glasses and dense films.", "g_per_cm3": 6.69}, "thermal_conductivity": {"method": "Calculated by the harmonic theory of Allen and Feldman, in r²SCAN+rVV10 without spin, by our plane-wave PAW DFT code. That relaxed the cell's atoms again at its volume, to 0.003 eV/Å, and found its force constants by perturbation theory, at 500 eV and Γ. They were interpolated to 4×4×4 wavevectors, with the long-ranged forces of the Born charges. A mode's diffusivity sums its couplings to the others by the heat flux, and we gave that sum's delta function a Gaussian's standard deviation of 1 meV, which is four spacings of the lower half of the modes. The modes have Bose–Einstein statistics, and the structure is frozen at every temperature. Anharmonicity, the long free paths of sound waves, any electrons' heat and a film's interfaces are left out.", "known_error": "It usually reads low, and it failed its check on films. For about 55 bulk oxide glasses at room temperature, it gave a median 0.8 of the measured value, and 0.65 to 1.1 for eight in ten. About a quarter of those were measured as diffusivities, which we multiplied by our own heat capacities. For 19 oxide and nitride films the median was 0.8 too, but that range was 0.5 to 1.6, and it predicted the changes between one laboratory's films no better than assuming none. In–Zn and In–Ga–Zn oxides read 0.45 to 0.75, and no oxide of Hf or Zr could be checked. Other temperatures are nearly unchecked, and the cold values can be much lower still, as Si₃N₄'s was at 100 K.", "at_300_k_w_per_m_k": 0.808, "along_x_y_and_z_at_300_k_w_per_m_k": [0.793, 0.832, 0.797], "by_temperature_w_per_m_k": {"100 K": 0.453, "150 K": 0.596, "200 K": 0.695, "250 K": 0.762, "300 K": 0.808, "400 K": 0.862, "500 K": 0.891, "600 K": 0.908}}, "dielectric_response": {"method": "Perturbation theory in r²SCAN+rVV10 by our DFT code, on a shifted 2×2×2 mesh, with the ions' part from the harmonic modes at Γ. One soft mode can dominate that part in a cell.", "known_error": "These weren't themselves checked against measurements. In 356 oxide cells both constants were a median 2% above those of a method in VASP, whose static constant erred by about 25% against measured oxides. That one was 1.6 to 1.8 times too high for five of nine films with much La or Zr, and only 0.4 to 0.6 of the four highest measured constants, those of Nb₂O₅, SrTa₂O₆, LaLuO₃ and a bismuth borate.", "electronic_dielectric_constant": 4.41, "static_dielectric_constant": 16.3, "mean_born_charges_e": {"Al": 2.87, "In": 3.26, "O": -2.14, "Sn": 3.9}}, "notes_on_the_results": {"remarks": ["2 of the 6 melts showed Bragg peaks at first, and ended amorphous only when cooled again, faster."]}, "run_times": ["r²SCAN+rVV10 relaxation, perturbation theory with a field and Allen–Feldman sums in our DFT code (99 atoms): 653 s on 16 vCPUs (AMD EPYC)."]}